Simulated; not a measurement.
{"formula": "P", "space_group": "P-1", "property": "self-trapping of a carrier as a small polaron", "of": {"carrier": "hole"}, "method": {"name": "r²SCAN+rVV10 supercell at one k-point, searched from several distortions in PBEsol, with the carrier's self-interaction avoided by taking its energy from an orbital of the distorted, neutral cell and its forces from a run with a twentieth of it, and corrected for the cell's size", "program": "VASP 6.6.1, with our DFT code for the permittivities, and pydefect 0.10.1 for the correction", "known_error": "In 34 cases in oxides and halides, of which only three were free holes, it agreed with measurement on whether a carrier traps itself."}, "notes": ["Only a few of the crystal's bonds and sites were distorted, so a trap elsewhere isn't ruled out.", "The remaining notes are on the crystal's structure and ground state.", "The gap in r²SCAN+rVV10 is typically 20 to 30% too narrow, by our tests."], "caution": "Some of these results are doubtful; see the notes after them.", "values": {"trapping_energy_eV": 0.0}, "structure": {"cell": {"a": 7.134, "b": 11.684, "c": 12.376, "alpha": 105.01, "beta": 107.13, "gamma": 96.34}, "sites": [["P", "2i", 0.0042, 0.4296, 0.3366], ["P", "2i", 0.0362, 0.9495, 0.4209], ["P", "2i", 0.0379, 0.1029, 0.3457], ["P", "2i", 0.0369, 0.4732, 0.7955], ["P", "2i", 0.0467, 0.9887, 0.8463], ["P", "2i", 0.0822, 0.4172, 0.0656], ["P", "2i", 0.1193, 0.8342, 0.9082], ["P", "2i", 0.181, 0.2699, 0.1344], ["P", "2i", 0.2305, 0.6585, 0.3328], ["P", "2i", 0.2344, 0.8273, 0.6478], ["P", "2i", 0.2422, 0.7243, 0.7733], ["P", "2i", 0.2506, 0.1858, 0.6565], ["P", "2i", 0.2574, 0.7756, 0.2233], ["P", "2i", 0.2898, 0.3689, 0.3291], ["P", "2i", 0.2981, 0.2406, 0.8481], ["P", "2i", 0.3635, 0.0808, 0.9054], ["P", "2i", 0.3842, 0.6705, 0.089], ["P", "2i", 0.4038, 0.499, 0.129], ["P", "2i", 0.4627, 0.5449, 0.3249], ["P", "2i", 0.4889, 0.9737, 0.7723], ["P", "2i", 0.489, 0.0825, 0.65]], "relaxed_in": "r²SCAN+rVV10", "starting_structure": "a calculated one from the Materials Project"}, "ground_state": {"method": "r²SCAN+rVV10", "program": "our DFT code", "energy_above_hull_meV_per_atom": 0, "magnetic_order": "none"}, "notes_on_the_results": {"notes": ["The supercell has 84 atoms, and its images lie 12.4 Å apart. In that cell, at one mean-value k-point, away from Γ, VASP relaxed four starting distortions with PBEsol, and then with r²SCAN+rVV10 the lowest that stayed localised and the likeliest that didn't. In r²SCAN+rVV10, at that k-point, the undistorted cell's highest filled orbital is 100% on P, counting only what lies within spheres about the atoms.", "No self-trapped hole was found. Held on and around one P (one with 3 P neighbours), it costs 0.04 eV more than a free hole at the valence-band top, and is on the verge of spreading out. So the trapping energy is given as 0, though that cost is within this method's error. A large polaron, wider than the cell, isn't ruled out."]}, "run_times": {"this_property": ["Our DFT code, r²SCAN single point, 2 runs (42 atoms): 10 s (12 k-points) and 19 s (48 k-points) on 16 vCPUs (AMD EPYC).", "Our DFT code, r²SCAN single point with band energies, 4 runs (42 atoms, 12 k-points): from 16 s (bands at 15 k-points) to 51 s (bands at 74 k-points) on 16 vCPUs (AMD EPYC), summing to 2.4 min.", "Our DFT code, r²SCAN DFPT Γ-point phonons, permittivity and Born charges with their ground state (42 atoms, 24 k-points, further k-points of its own for the field's response): 6.0 min on 16 vCPUs (AMD EPYC).", "pydefect, finite-size charge corrections, 2 runs: 6 to 9 s each on 4 vCPUs (AMD EPYC)."]}}